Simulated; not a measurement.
{"material": "amorphous Sr₂Tb₂O₅ on GaN", "family": "amorphous insulators on GaN and silicon carbide", "design": {"channel": "GaN", "host": "Tb", "guest": "Sr", "share": 0.5, "nitrogen": 0}, "what": "one periodic stack of amorphous Sr₂Tb₂O₅ and GaN(0001), with two interfaces", "formula": "Ga120Sr22Tb22H18N120O64", "method": "Quenched from the melt with the learned potential PET-MAD, and partly relaxed in r²SCAN (our DFT code) with the channel's inner planes held. The barriers use this stack's line-up, HSE06 edges for the channel, and dielectric-dependent PBE0 edges for the vibrating glass. The channel is two mirrored halves, whose backs are capped with hydrogen and face each other across a gap.", "check_against_measurements": {"summary": "Barriers for holes were compared with 18 photoemission values from three groups, mostly of simple oxides on GaN. A change of insulator within one group's values was 0.63 eV off, against 1.03 eV for predicting no change, but among the metal oxides alone it was hardly better than predicting no change. Barriers for electrons failed the same check (1.6 eV off, no better than no change), and oxynitrides, the interface's own dipole and the other properties are unchecked.", "properties": {"barrier for holes": {"bar": "missed, with an error in a change of 0.63 eV, where 0.5 was allowed and predicting no change gives 1.03", "least_change_taken_as_resolved": "0.65 eV"}}, "failed": {"barrier for electrons": "an error in a change of 1.63 eV, against a bar of 0.50 and 1.60 for predicting no change"}}, "known_limit": "Against 12 measured cases on GaN and SiC, ten of this method's conduction edges were within about 0.8 eV, as often high as low. MgO's was about 3 eV too low, and that of an oxide of Al and Ti 1.5 eV too high. So a change in the barrier for electrons between insulators was no better than predicting none. Where our DFT code holds a lanthanide's 4f shell in the core, it uses pslibrary's PAW files with an added f projector. That projector was set by agreement with VASP, so a repeat in VASP isn't wholly independent.", "caveats": ["The learned potential treated Tb as Y. DFT has Tb with its 4f shell in the core, so the edges leave out any 4f levels.", "By our own rule, a cell is partly crystallised if its cations' strongest Bragg peak is over half a perfect crystal's. Glassy ones have 0.15 to 0.4 of it, and some lie between.", "The hybrid's gaps of these glasses can miss those of real films by about 2 eV either way. Silica's is 9.9 eV against a measured 8.9 (Afanas'ev and Stesmans, 2000), and MgO's barriers on GaN are 2.3 eV for holes and 0.1 for electrons, against a measured 1.2 and 2.8 (Supardan and colleagues, 2019)."], "quench_ps": 13.8, "partly_crystallised": false, "strongest_bragg_peak_of_the_cations": 0.385, "barriers_ev": {"electrons": 0.767, "holes": 1.032}, "r2scan_gap_at_one_k_point_ev": 2.28, "largest_force_left_ev_angstrom": 0.12, "structure_from_learned_potential": {"lattice_angstrom": [[9.567, 5.524, 0.0], [-9.567, 5.524, 0.0], [0.0, 0.0, 48.877]], "sites_fractional": [["Ga", 0.9984, 0.5028, 0.5769], ["Ga", 0.1676, 0.8338, 0.5648], ["Ga", 0.0063, 0.9991, 0.5746], ["Ga", 0.163, 0.3292, 0.5755], ["Ga", 0.3377, 0.6588, 0.5765], ["Ga", 0.3362, 0.1725, 0.5742], ["Ga", 0.5162, 0.5015, 0.5768], ["Ga", 0.6699, 0.8423, 0.5754], ["Ga", 0.4865, 0.9877, 0.5761], ["Ga", 0.6648, 0.3223, 0.5763], ["Ga", 0.8357, 0.6684, 0.5757], ["Ga", 0.8329, 0.1662, 0.5646], ["N", 0.1701, 0.6647, 0.562], ["N", 0.3333, 0.004, 0.5597], ["N", 0.1677, 0.1676, 0.5607], ["N", 0.3378, 0.493, 0.5627], ["N", 0.497, 0.8288, 0.5616], ["N", 0.5064, 0.3322, 0.5609], ["N", 0.6733, 0.6768, 0.5617], ["N", 0.8402, 0.0016, 0.5603], ["N", 0.658, 0.1535, 0.5605], ["N", 0.8301, 0.4954, 0.5625], ["N", 0.0005, 0.8331, 0.559], ["N", 0.9998, 0.3381, 0.5607], ["Ga", 0.1675, 0.6636, 0.5208], ["Ga", 0.3358, 0.0032, 0.5198], ["Ga", 0.167, 0.167, 0.5213], ["Ga", 0.3351, 0.4988, 0.5223], ["Ga", 0.4996, 0.8326, 0.5217], ["Ga", 0.5013, 0.3342, 0.5215], ["Ga", 0.6671, 0.6676, 0.5219], ["Ga", 0.8337, 0.9971, 0.5201], ["Ga", 0.6628, 0.1656, 0.5203], ["Ga", 0.8324, 0.4992, 0.5222], ["Ga", 0.9975, 0.833, 0.5196], ["Ga", 0.003, 0.3366, 0.5203], ["N", 0.0, 0.5, 0.5078], ["N", 0.1667, 0.8333, 0.5078], ["N", 0.0, 0.0, 0.5078], ["N", 0.1667, 0.3333, 0.5078], ["N", 0.3333, 0.6667, 0.5078], ["N", 0.3333, 0.1667, 0.5078], ["N", 0.5, 0.5, 0.5078], ["N", 0.6667, 0.8333, 0.5078], ["N", 0.5, 0.0, 0.5078], ["N", 0.6667, 0.3333, 0.5078], ["N", 0.8333, 0.6667, 0.5078], ["N", 0.8333, 0.1667, 0.5078], ["Ga", 0.0, 0.5, 0.4678], ["Ga", 0.1667, 0.8333, 0.4678], ["Ga", 0.0, 0.0, 0.4678], ["Ga", 0.1667, 0.3333, 0.4678], ["Ga", 0.3333, 0.6667, 0.4678], ["Ga", 0.3333, 0.1667, 0.4678], ["Ga", 0.5, 0.5, 0.4678], ["Ga", 0.6667, 0.8333, 0.4678], ["Ga", 0.5, 0.0, 0.4678], ["Ga", 0.6667, 0.3333, 0.4678], ["Ga", 0.8333, 0.6667, 0.4678], ["Ga", 0.8333, 0.1667, 0.4678], ["N", 0.1667, 0.6667, 0.4547], ["N", 0.3333, 1.0, 0.4547], ["N", 0.1667, 0.1667, 0.4547], ["N", 0.3333, 0.5, 0.4547], ["N", 0.5, 0.8333, 0.4547], ["N", 0.5, 0.3333, 0.4547], ["N", 0.6667, 0.6667, 0.4547], ["N", 0.8333, 1.0, 0.4547], ["N", 0.6667, 0.1667, 0.4547], ["N", 0.8333, 0.5, 0.4547], ["N", 0.0, 0.8333, 0.4547], ["N", 1.0, 0.3333, 0.4547], ["Ga", 0.1667, 0.6667, 0.4146], ["Ga", 0.3333, 1.0, 0.4146], ["Ga", 0.1667, 0.1667, 0.4146], ["Ga", 0.3333, 0.5, 0.4146], ["Ga", 0.5, 0.8333, 0.4146], ["Ga", 0.5, 0.3333, 0.4146], ["Ga", 0.6667, 0.6667, 0.4146], ["Ga", 0.8333, 1.0, 0.4146], ["Ga", 0.6667, 0.1667, 0.4146], ["Ga", 0.8333, 0.5, 0.4146], ["Ga", 0.0, 0.8333, 0.4146], ["Ga", 1.0, 0.3333, 0.4146], ["N", 0.0, 0.5, 0.4015], ["N", 0.1667, 0.8333, 0.4015], ["N", 0.0, 0.0, 0.4015], ["N", 0.1667, 0.3333, 0.4015], ["N", 0.3333, 0.6667, 0.4015], ["N", 0.3333, 0.1667, 0.4015], ["N", 0.5, 0.5, 0.4015], ["N", 0.6667, 0.8333, 0.4015], ["N", 0.5, 0.0, 0.4015], ["N", 0.6667, 0.3333, 0.4015], ["N", 0.8333, 0.6667, 0.4015], ["N", 0.8333, 0.1667, 0.4015], ["Ga", 0.0, 0.5, 0.3615], ["Ga", 0.1667, 0.8333, 0.3615], ["Ga", 0.0, 0.0, 0.3615], ["Ga", 0.1667, 0.3333, 0.3615], ["Ga", 0.3333, 0.6667, 0.3615], ["Ga", 0.3333, 0.1667, 0.3615], ["Ga", 0.5, 0.5, 0.3615], ["Ga", 0.6667, 0.8333, 0.3615], ["Ga", 0.5, 0.0, 0.3615], ["Ga", 0.6667, 0.3333, 0.3615], ["Ga", 0.8333, 0.6667, 0.3615], ["Ga", 0.8333, 0.1667, 0.3615], ["N", 0.1667, 0.6667, 0.3484], ["N", 0.3333, 1.0, 0.3484], ["N", 0.1667, 0.1667, 0.3484], ["N", 0.3333, 0.5, 0.3484], ["N", 0.5, 0.8333, 0.3484], ["N", 0.5, 0.3333, 0.3484], ["N", 0.6667, 0.6667, 0.3484], ["N", 0.8333, 1.0, 0.3484], ["N", 0.6667, 0.1667, 0.3484], ["N", 0.8333, 0.5, 0.3484], ["N", 0.0, 0.8333, 0.3484], ["N", 1.0, 0.3333, 0.3484], ["H", 0.3333, 1.0, 0.3275], ["H", 0.1667, 0.1667, 0.3275], ["H", 0.3333, 0.5, 0.3275], ["H", 0.5, 0.8333, 0.3275], ["H", 0.6667, 0.6667, 0.3275], ["H", 0.6667, 0.1667, 0.3275], ["H", 0.8333, 0.5, 0.3275], ["H", 0.0, 0.8333, 0.3275], ["H", 1.0, 0.3333, 0.3275], ["Ga", 0.0025, 0.5032, 0.0018], ["Ga", 0.1689, 0.8349, 0.0006], ["Ga", 0.0079, 0.003, 0.0007], ["Ga", 0.1673, 0.3374, 0.997], ["Ga", 0.3322, 0.669, 0.996], ["Ga", 0.3338, 0.1667, 0.0079], ["Ga", 0.4976, 0.5023, 0.9972], ["Ga", 0.6685, 0.8368, 0.0072], ["Ga", 0.5027, 0.0098, 0.9969], ["Ga", 0.6746, 0.3357, 0.9976], ["Ga", 0.838, 0.6713, 0.9978], ["Ga", 0.8355, 0.1664, 0.9992], ["N", 0.172, 0.6701, 0.0136], ["N", 0.3376, 0.0021, 0.0144], ["N", 0.1704, 0.175, 0.0139], ["N", 0.3331, 0.5034, 0.0114], ["N", 0.4998, 0.8381, 0.0111], ["N", 0.5041, 0.3362, 0.0115], ["N", 0.6672, 0.667, 0.0121], ["N", 0.8386, 0.0012, 0.0139], ["N", 0.6703, 0.1692, 0.0125], ["N", 0.8329, 0.5039, 0.0129], ["N", 0.0005, 0.8341, 0.0137], ["N", 0.001, 0.3322, 0.0129], ["Ga", 0.1678, 0.667, 0.053], ["Ga", 0.3339, 0.9982, 0.0541], ["Ga", 0.1656, 0.1685, 0.054], ["Ga", 0.3328, 0.5005, 0.0517], ["Ga", 0.4969, 0.8335, 0.0528], ["Ga", 0.5033, 0.3361, 0.053], ["Ga", 0.6672, 0.6647, 0.0531], ["Ga", 0.8356, 0.0021, 0.054], ["Ga", 0.6671, 0.1671, 0.0523], ["Ga", 0.8332, 0.5006, 0.0527], ["Ga", 0.9997, 0.8326, 0.053], ["Ga", 0.0005, 0.333, 0.0527], ["N", 0.0, 0.5, 0.0662], ["N", 0.1667, 0.8333, 0.0662], ["N", 0.0, 0.0, 0.0662], ["N", 0.1667, 0.3333, 0.0662], ["N", 0.3333, 0.6667, 0.0662], ["N", 0.3333, 0.1667, 0.0662], ["N", 0.5, 0.5, 0.0662], ["N", 0.6667, 0.8333, 0.0662], ["N", 0.5, 0.0, 0.0662], ["N", 0.6667, 0.3333, 0.0662], ["N", 0.8333, 0.6667, 0.0662], ["N", 0.8333, 0.1667, 0.0662], ["Ga", 0.0, 0.5, 0.1063], ["Ga", 0.1667, 0.8333, 0.1063], ["Ga", 0.0, 0.0, 0.1063], ["Ga", 0.1667, 0.3333, 0.1063], ["Ga", 0.3333, 0.6667, 0.1063], ["Ga", 0.3333, 0.1667, 0.1063], ["Ga", 0.5, 0.5, 0.1063], ["Ga", 0.6667, 0.8333, 0.1063], ["Ga", 0.5, 0.0, 0.1063], ["Ga", 0.6667, 0.3333, 0.1063], ["Ga", 0.8333, 0.6667, 0.1063], ["Ga", 0.8333, 0.1667, 0.1063], ["N", 0.1667, 0.6667, 0.1194], ["N", 0.3333, 1.0, 0.1194], ["N", 0.1667, 0.1667, 0.1194], ["N", 0.3333, 0.5, 0.1194], ["N", 0.5, 0.8333, 0.1194], ["N", 0.5, 0.3333, 0.1194], ["N", 0.6667, 0.6667, 0.1194], ["N", 0.8333, 1.0, 0.1194], ["N", 0.6667, 0.1667, 0.1194], ["N", 0.8333, 0.5, 0.1194], ["N", 0.0, 0.8333, 0.1194], ["N", 1.0, 0.3333, 0.1194], ["Ga", 0.1667, 0.6667, 0.1594], ["Ga", 0.3333, 1.0, 0.1594], ["Ga", 0.1667, 0.1667, 0.1594], ["Ga", 0.3333, 0.5, 0.1594], ["Ga", 0.5, 0.8333, 0.1594], ["Ga", 0.5, 0.3333, 0.1594], ["Ga", 0.6667, 0.6667, 0.1594], ["Ga", 0.8333, 1.0, 0.1594], ["Ga", 0.6667, 0.1667, 0.1594], ["Ga", 0.8333, 0.5, 0.1594], ["Ga", 0.0, 0.8333, 0.1594], ["Ga", 1.0, 0.3333, 0.1594], ["N", 0.0, 0.5, 0.1725], ["N", 0.1667, 0.8333, 0.1725], ["N", 0.0, 0.0, 0.1725], ["N", 0.1667, 0.3333, 0.1725], ["N", 0.3333, 0.6667, 0.1725], ["N", 0.3333, 0.1667, 0.1725], ["N", 0.5, 0.5, 0.1725], ["N", 0.6667, 0.8333, 0.1725], ["N", 0.5, 0.0, 0.1725], ["N", 0.6667, 0.3333, 0.1725], ["N", 0.8333, 0.6667, 0.1725], ["N", 0.8333, 0.1667, 0.1725], ["Ga", 0.0, 0.5, 0.2125], ["Ga", 0.1667, 0.8333, 0.2125], ["Ga", 0.0, 0.0, 0.2125], ["Ga", 0.1667, 0.3333, 0.2125], ["Ga", 0.3333, 0.6667, 0.2125], ["Ga", 0.3333, 0.1667, 0.2125], ["Ga", 0.5, 0.5, 0.2125], ["Ga", 0.6667, 0.8333, 0.2125], ["Ga", 0.5, 0.0, 0.2125], ["Ga", 0.6667, 0.3333, 0.2125], ["Ga", 0.8333, 0.6667, 0.2125], ["Ga", 0.8333, 0.1667, 0.2125], ["N", 0.1667, 0.6667, 0.2256], ["N", 0.3333, 1.0, 0.2256], ["N", 0.1667, 0.1667, 0.2256], ["N", 0.3333, 0.5, 0.2256], ["N", 0.5, 0.8333, 0.2256], ["N", 0.5, 0.3333, 0.2256], ["N", 0.6667, 0.6667, 0.2256], ["N", 0.8333, 1.0, 0.2256], ["N", 0.6667, 0.1667, 0.2256], ["N", 0.8333, 0.5, 0.2256], ["N", 0.0, 0.8333, 0.2256], ["N", 1.0, 0.3333, 0.2256], ["H", 0.3333, 1.0, 0.2465], ["H", 0.1667, 0.1667, 0.2465], ["H", 0.3333, 0.5, 0.2465], ["H", 0.5, 0.8333, 0.2465], ["H", 0.6667, 0.6667, 0.2465], ["H", 0.6667, 0.1667, 0.2465], ["H", 0.8333, 0.5, 0.2465], ["H", 0.0, 0.8333, 0.2465], ["H", 1.0, 0.3333, 0.2465], ["O", 0.4805, 0.2464, 0.8676], ["Tb", 0.4963, 0.8262, 0.6389], ["O", 0.3252, 0.67, 0.9583], ["O", 0.32, 0.846, 0.8563], ["O", 0.6775, 0.4781, 0.819], ["O", 0.2235, 0.2209, 0.8311], ["Tb", 0.4004, 0.6542, 0.7722], ["Tb", 0.5111, 0.0517, 0.8656], ["Sr", 0.1866, 0.4217, 0.8204], ["O", 0.677, 0.2665, 0.6119], ["Tb", 0.1988, 0.1498, 0.8758], ["Tb", 0.8357, 0.9887, 0.7551], ["Sr", 0.7335, 0.2338, 0.7015], ["O", 0.6147, 0.7132, 0.7664], ["O", 0.5321, 0.0729, 0.8203], ["O", 0.4679, 0.3301, 0.7425], ["O", 0.9682, 0.3704, 0.6721], ["O", 0.5827, 0.7275, 0.6631], ["O", 0.3451, 0.6365, 0.6138], ["O", 0.5932, 0.5137, 0.6104], ["O", 0.1987, 0.518, 0.8704], ["Sr", 0.4485, 0.2486, 0.8177], ["O", 0.2358, 0.3547, 0.664], ["Tb", 0.0564, 0.2365, 0.6935], ["O", 0.4986, 0.4991, 0.9604], ["O", 0.0851, 0.5908, 0.7895], ["O", 0.8918, 0.1586, 0.7242], ["Tb", 0.409, 0.6991, 0.8643], ["Sr", 0.8211, 0.1516, 0.6339], ["Tb", 0.6556, 0.4771, 0.8681], ["Sr", 0.816, 0.8221, 0.6404], ["O", 0.264, 0.0551, 0.7849], ["Tb", 0.4028, 0.2139, 0.7021], ["O", 0.8287, 0.1259, 0.9628], ["O", 0.4081, 0.6723, 0.8173], ["O", 0.4918, 0.0938, 0.7162], ["O", 0.0049, 0.5077, 0.965], ["Sr", 0.3354, 0.8632, 0.9312], ["Tb", 0.9579, 0.3515, 0.8736], ["Sr", 0.4798, 0.4914, 0.6516], ["Sr", 0.2913, 0.8352, 0.8089], ["O", 0.4128, 0.9467, 0.6114], ["O", 0.1451, 0.7827, 0.7156], ["O", 0.7457, 0.1467, 0.8656], ["O", 0.936, 0.6944, 0.6689], ["O", 0.8212, 0.9609, 0.8207], ["O", 0.9224, 0.3636, 0.9165], ["Tb", 0.0499, 0.0039, 0.8142], ["Tb", 0.0189, 0.5928, 0.6939], ["O", 0.273, 0.0568, 0.6644], ["O", 0.9899, 0.772, 0.8116], ["Sr", 0.472, 0.3015, 0.939], ["O", 0.8454, 0.6867, 0.9599], ["O", 0.6006, 0.0449, 0.6589], ["O", 0.2437, 0.4262, 0.7693], ["Sr", 0.6921, 0.1517, 0.9317], ["Tb", 0.9887, 0.138, 0.9363], ["Sr", 0.0818, 0.7701, 0.8712], ["Tb", 0.857, 0.5164, 0.9353], ["O", 0.0129, 0.5146, 0.6142], ["O", 0.3467, 0.1881, 0.6113], ["O", 0.8825, 0.5209, 0.8623], ["O", 0.5647, 0.3286, 0.67], ["Tb", 0.7607, 0.1234, 0.8177], ["O", 0.1522, 0.3348, 0.9588], ["Tb", 0.4823, 0.1407, 0.6389], ["Tb", 0.1602, 0.487, 0.6404], ["O", 0.1847, 0.8621, 0.9648], ["O", 0.1152, 0.3017, 0.6119], ["O", 0.0246, 0.115, 0.777], ["O", 0.2286, 0.0291, 0.9092], ["Tb", 0.0428, 0.8724, 0.9369], ["Sr", 0.6985, 0.5762, 0.7402], ["O", 0.8988, 0.7003, 0.6104], ["O", 0.018, 0.9899, 0.6114], ["O", 0.6833, 0.3384, 0.9599], ["Sr", 0.6757, 0.7063, 0.8152], ["O", 0.6837, 0.905, 0.6112], ["Tb", 0.1443, 0.503, 0.9373], ["O", 0.0504, 0.0328, 0.9648], ["Sr", 0.9738, 0.3574, 0.7627], ["O", 0.7435, 0.1232, 0.7734], ["O", 0.6012, 0.6527, 0.8652], ["Sr", 0.0416, 0.9172, 0.6987], ["O", 0.3788, 0.8291, 0.7595], ["Sr", 0.0812, 0.7835, 0.7615], ["Tb", 0.168, 0.1572, 0.6369], ["O", 0.8976, 0.8321, 0.7402], ["O", 0.6675, 0.4879, 0.912], ["Sr", 0.6547, 0.6898, 0.9315], ["O", 0.9338, 0.3393, 0.8229], ["O", 0.0412, 0.962, 0.8587], ["O", 0.8712, 0.9152, 0.9193], ["O", 0.499, 0.0355, 0.9604], ["Sr", 0.1306, 0.7972, 0.6334], ["Sr", 0.376, 0.8531, 0.7053], ["Sr", 0.816, 0.9546, 0.8742], ["O", 0.8718, 0.4714, 0.7278], ["Sr", 0.7877, 0.4896, 0.6354], ["O", 0.0406, 0.2018, 0.8907], ["Sr", 0.5061, 0.0834, 0.7645], ["Tb", 0.2442, 0.2286, 0.7599], ["O", 0.9717, 0.066, 0.6652], ["Tb", 0.9047, 0.5384, 0.8177], ["O", 0.5243, 0.889, 0.8931], ["O", 0.1868, 0.166, 0.7174], ["O", 0.2302, 0.6865, 0.665], ["O", 0.0585, 0.6899, 0.9171]]}, "structure_after_r2scan": {"lattice_angstrom": [[9.567, 5.524, 0.0], [-9.567, 5.524, 0.0], [0.0, 0.0, 48.877]], "sites_fractional": [["Ga", 0.9953, 0.499, 0.577], ["Ga", 0.1676, 0.8336, 0.5658], ["Ga", 0.0057, 0.9985, 0.5745], ["Ga", 0.1623, 0.3285, 0.5756], ["Ga", 0.3351, 0.6586, 0.577], ["Ga", 0.3351, 0.173, 0.5742], ["Ga", 0.5152, 0.5021, 0.5775], ["Ga", 0.6684, 0.8416, 0.575], ["Ga", 0.4852, 0.9877, 0.576], ["Ga", 0.6633, 0.3215, 0.5757], ["Ga", 0.8375, 0.6689, 0.5753], ["Ga", 0.8323, 0.165, 0.5646], ["N", 0.1677, 0.6632, 0.5624], ["N", 0.3326, 0.0042, 0.5598], ["N", 0.1666, 0.1672, 0.5607], ["N", 0.337, 0.4938, 0.5631], ["N", 0.4952, 0.8281, 0.5617], ["N", 0.5054, 0.3335, 0.5611], ["N", 0.6729, 0.6759, 0.5619], ["N", 0.8392, 0.0004, 0.5602], ["N", 0.6577, 0.1531, 0.5605], ["N", 0.829, 0.4945, 0.5622], ["N", 0.001, 0.8333, 0.5589], ["N", 0.9993, 0.3365, 0.5606], ["Ga", 0.1672, 0.6637, 0.5211], ["Ga", 0.3354, 0.0031, 0.5201], ["Ga", 0.1669, 0.1671, 0.5213], ["Ga", 0.3351, 0.4989, 0.5226], ["Ga", 0.4991, 0.8324, 0.5218], ["Ga", 0.5011, 0.3345, 0.5216], ["Ga", 0.667, 0.6674, 0.522], ["Ga", 0.8339, 0.997, 0.5201], ["Ga", 0.6626, 0.1654, 0.5203], ["Ga", 0.8324, 0.4992, 0.5221], ["Ga", 0.9979, 0.8331, 0.5198], ["Ga", 0.0031, 0.3366, 0.5204], ["N", 0.0, 0.5, 0.5078], ["N", 0.1667, 0.8333, 0.5078], ["N", 0.0, 0.0, 0.5078], ["N", 0.1667, 0.3333, 0.5078], ["N", 0.3333, 0.6667, 0.5078], ["N", 0.3333, 0.1667, 0.5078], ["N", 0.5, 0.5, 0.5078], ["N", 0.6667, 0.8333, 0.5078], ["N", 0.5, 0.0, 0.5078], ["N", 0.6667, 0.3333, 0.5078], ["N", 0.8333, 0.6667, 0.5078], ["N", 0.8333, 0.1667, 0.5078], ["Ga", 0.0, 0.5, 0.4678], ["Ga", 0.1667, 0.8333, 0.4678], ["Ga", 0.0, 0.0, 0.4678], ["Ga", 0.1667, 0.3333, 0.4678], ["Ga", 0.3333, 0.6667, 0.4678], ["Ga", 0.3333, 0.1667, 0.4678], ["Ga", 0.5, 0.5, 0.4678], ["Ga", 0.6667, 0.8333, 0.4678], ["Ga", 0.5, 0.0, 0.4678], ["Ga", 0.6667, 0.3333, 0.4678], ["Ga", 0.8333, 0.6667, 0.4678], ["Ga", 0.8333, 0.1667, 0.4678], ["N", 0.1667, 0.6667, 0.4547], ["N", 0.3333, 1.0, 0.4547], ["N", 0.1667, 0.1667, 0.4547], ["N", 0.3333, 0.5, 0.4547], ["N", 0.5, 0.8333, 0.4547], ["N", 0.5, 0.3333, 0.4547], ["N", 0.6667, 0.6667, 0.4547], ["N", 0.8333, 1.0, 0.4547], ["N", 0.6667, 0.1667, 0.4547], ["N", 0.8333, 0.5, 0.4547], ["N", 0.0, 0.8333, 0.4547], ["N", 1.0, 0.3333, 0.4547], ["Ga", 0.1667, 0.6667, 0.4146], ["Ga", 0.3333, 1.0, 0.4146], ["Ga", 0.1667, 0.1667, 0.4146], ["Ga", 0.3333, 0.5, 0.4146], ["Ga", 0.5, 0.8333, 0.4146], ["Ga", 0.5, 0.3333, 0.4146], ["Ga", 0.6667, 0.6667, 0.4146], ["Ga", 0.8333, 1.0, 0.4146], ["Ga", 0.6667, 0.1667, 0.4146], ["Ga", 0.8333, 0.5, 0.4146], ["Ga", 0.0, 0.8333, 0.4146], ["Ga", 1.0, 0.3333, 0.4146], ["N", 0.0, 0.5, 0.4015], ["N", 0.1667, 0.8333, 0.4015], ["N", 0.0, 0.0, 0.4015], ["N", 0.1667, 0.3333, 0.4015], ["N", 0.3333, 0.6667, 0.4015], ["N", 0.3333, 0.1667, 0.4015], ["N", 0.5, 0.5, 0.4015], ["N", 0.6667, 0.8333, 0.4015], ["N", 0.5, 0.0, 0.4015], ["N", 0.6667, 0.3333, 0.4015], ["N", 0.8333, 0.6667, 0.4015], ["N", 0.8333, 0.1667, 0.4015], ["Ga", 0.0, 0.5, 0.3615], ["Ga", 0.1667, 0.8333, 0.3615], ["Ga", 0.0, 0.0, 0.3615], ["Ga", 0.1667, 0.3333, 0.3615], ["Ga", 0.3333, 0.6667, 0.3615], ["Ga", 0.3333, 0.1667, 0.3615], ["Ga", 0.5, 0.5, 0.3615], ["Ga", 0.6667, 0.8333, 0.3615], ["Ga", 0.5, 0.0, 0.3615], ["Ga", 0.6667, 0.3333, 0.3615], ["Ga", 0.8333, 0.6667, 0.3615], ["Ga", 0.8333, 0.1667, 0.3615], ["N", 0.1667, 0.6667, 0.3484], ["N", 0.3333, 1.0, 0.3484], ["N", 0.1667, 0.1667, 0.3484], ["N", 0.3333, 0.5, 0.3484], ["N", 0.5, 0.8333, 0.3484], ["N", 0.5, 0.3333, 0.3484], ["N", 0.6667, 0.6667, 0.3484], ["N", 0.8333, 1.0, 0.3484], ["N", 0.6667, 0.1667, 0.3484], ["N", 0.8333, 0.5, 0.3484], ["N", 0.0, 0.8333, 0.3484], ["N", 1.0, 0.3333, 0.3484], ["H", 0.3333, 1.0, 0.3275], ["H", 0.1667, 0.1667, 0.3275], ["H", 0.3333, 0.5, 0.3275], ["H", 0.5, 0.8333, 0.3275], ["H", 0.6667, 0.6667, 0.3275], ["H", 0.6667, 0.1667, 0.3275], ["H", 0.8333, 0.5, 0.3275], ["H", 0.0, 0.8333, 0.3275], ["H", 1.0, 0.3333, 0.3275], ["Ga", 0.9999, 0.503, 0.0004], ["Ga", 0.1669, 0.8353, 1.0], ["Ga", 0.0018, 0.0006, 0.0025], ["Ga", 0.1651, 0.3359, 0.9969], ["Ga", 0.3283, 0.6645, 0.9964], ["Ga", 0.3312, 0.1649, 0.008], ["Ga", 0.4957, 0.5018, 0.9979], ["Ga", 0.6668, 0.836, 0.0073], ["Ga", 0.5006, 0.0052, 0.9974], ["Ga", 0.6689, 0.3335, 0.9972], ["Ga", 0.8352, 0.6707, 0.9981], ["Ga", 0.8346, 0.1665, 0.9987], ["N", 0.169, 0.6696, 0.0131], ["N", 0.3361, 0.0009, 0.0143], ["N", 0.1683, 0.1736, 0.014], ["N", 0.3301, 0.5009, 0.012], ["N", 0.4967, 0.8338, 0.0116], ["N", 0.5011, 0.3351, 0.012], ["N", 0.6656, 0.6667, 0.0127], ["N", 0.8343, 0.0016, 0.0145], ["N", 0.6683, 0.168, 0.0122], ["N", 0.83, 0.5019, 0.0124], ["N", 0.9989, 0.8323, 0.014], ["N", 0.9999, 0.3333, 0.0125], ["Ga", 0.1672, 0.6667, 0.0525], ["Ga", 0.3337, 0.998, 0.0539], ["Ga", 0.1657, 0.1689, 0.0539], ["Ga", 0.332, 0.5001, 0.0518], ["Ga", 0.4964, 0.8329, 0.0527], ["Ga", 0.503, 0.3358, 0.0529], ["Ga", 0.6671, 0.6648, 0.0532], ["Ga", 0.8346, 0.0022, 0.0541], ["Ga", 0.667, 0.1672, 0.052], ["Ga", 0.833, 0.5002, 0.0522], ["Ga", 0.9996, 0.8319, 0.0531], ["Ga", 0.0003, 0.3335, 0.0522], ["N", 0.0, 0.5, 0.0662], ["N", 0.1667, 0.8333, 0.0662], ["N", 0.0, 0.0, 0.0662], ["N", 0.1667, 0.3333, 0.0662], ["N", 0.3333, 0.6667, 0.0662], ["N", 0.3333, 0.1667, 0.0662], ["N", 0.5, 0.5, 0.0662], ["N", 0.6667, 0.8333, 0.0662], ["N", 0.5, 0.0, 0.0662], ["N", 0.6667, 0.3333, 0.0662], ["N", 0.8333, 0.6667, 0.0662], ["N", 0.8333, 0.1667, 0.0662], ["Ga", 0.0, 0.5, 0.1063], ["Ga", 0.1667, 0.8333, 0.1063], ["Ga", 0.0, 0.0, 0.1063], ["Ga", 0.1667, 0.3333, 0.1063], ["Ga", 0.3333, 0.6667, 0.1063], ["Ga", 0.3333, 0.1667, 0.1063], ["Ga", 0.5, 0.5, 0.1063], ["Ga", 0.6667, 0.8333, 0.1063], ["Ga", 0.5, 0.0, 0.1063], ["Ga", 0.6667, 0.3333, 0.1063], ["Ga", 0.8333, 0.6667, 0.1063], ["Ga", 0.8333, 0.1667, 0.1063], ["N", 0.1667, 0.6667, 0.1194], ["N", 0.3333, 1.0, 0.1194], ["N", 0.1667, 0.1667, 0.1194], ["N", 0.3333, 0.5, 0.1194], ["N", 0.5, 0.8333, 0.1194], ["N", 0.5, 0.3333, 0.1194], ["N", 0.6667, 0.6667, 0.1194], ["N", 0.8333, 1.0, 0.1194], ["N", 0.6667, 0.1667, 0.1194], ["N", 0.8333, 0.5, 0.1194], ["N", 0.0, 0.8333, 0.1194], ["N", 1.0, 0.3333, 0.1194], ["Ga", 0.1667, 0.6667, 0.1594], ["Ga", 0.3333, 1.0, 0.1594], ["Ga", 0.1667, 0.1667, 0.1594], ["Ga", 0.3333, 0.5, 0.1594], ["Ga", 0.5, 0.8333, 0.1594], ["Ga", 0.5, 0.3333, 0.1594], ["Ga", 0.6667, 0.6667, 0.1594], ["Ga", 0.8333, 1.0, 0.1594], ["Ga", 0.6667, 0.1667, 0.1594], ["Ga", 0.8333, 0.5, 0.1594], ["Ga", 0.0, 0.8333, 0.1594], ["Ga", 1.0, 0.3333, 0.1594], ["N", 0.0, 0.5, 0.1725], ["N", 0.1667, 0.8333, 0.1725], ["N", 0.0, 0.0, 0.1725], ["N", 0.1667, 0.3333, 0.1725], ["N", 0.3333, 0.6667, 0.1725], ["N", 0.3333, 0.1667, 0.1725], ["N", 0.5, 0.5, 0.1725], ["N", 0.6667, 0.8333, 0.1725], ["N", 0.5, 0.0, 0.1725], ["N", 0.6667, 0.3333, 0.1725], ["N", 0.8333, 0.6667, 0.1725], ["N", 0.8333, 0.1667, 0.1725], ["Ga", 0.0, 0.5, 0.2125], ["Ga", 0.1667, 0.8333, 0.2125], ["Ga", 0.0, 0.0, 0.2125], ["Ga", 0.1667, 0.3333, 0.2125], ["Ga", 0.3333, 0.6667, 0.2125], ["Ga", 0.3333, 0.1667, 0.2125], ["Ga", 0.5, 0.5, 0.2125], ["Ga", 0.6667, 0.8333, 0.2125], ["Ga", 0.5, 0.0, 0.2125], ["Ga", 0.6667, 0.3333, 0.2125], ["Ga", 0.8333, 0.6667, 0.2125], ["Ga", 0.8333, 0.1667, 0.2125], ["N", 0.1667, 0.6667, 0.2256], ["N", 0.3333, 1.0, 0.2256], ["N", 0.1667, 0.1667, 0.2256], ["N", 0.3333, 0.5, 0.2256], ["N", 0.5, 0.8333, 0.2256], ["N", 0.5, 0.3333, 0.2256], ["N", 0.6667, 0.6667, 0.2256], ["N", 0.8333, 1.0, 0.2256], ["N", 0.6667, 0.1667, 0.2256], ["N", 0.8333, 0.5, 0.2256], ["N", 0.0, 0.8333, 0.2256], ["N", 1.0, 0.3333, 0.2256], ["H", 0.3333, 1.0, 0.2465], ["H", 0.1667, 0.1667, 0.2465], ["H", 0.3333, 0.5, 0.2465], ["H", 0.5, 0.8333, 0.2465], ["H", 0.6667, 0.6667, 0.2465], ["H", 0.6667, 0.1667, 0.2465], ["H", 0.8333, 0.5, 0.2465], ["H", 0.0, 0.8333, 0.2465], ["H", 1.0, 0.3333, 0.2465], ["O", 0.4542, 0.2382, 0.8678], ["Tb", 0.5006, 0.8326, 0.6384], ["O", 0.3155, 0.658, 0.9588], ["O", 0.2986, 0.8404, 0.8581], ["O", 0.6573, 0.478, 0.8159], ["O", 0.2044, 0.2202, 0.8289], ["Tb", 0.3648, 0.6441, 0.7724], ["Tb", 0.4922, 0.0475, 0.866], ["Sr", 0.1542, 0.4031, 0.8156], ["O", 0.6683, 0.267, 0.6115], ["Tb", 0.184, 0.1634, 0.8755], ["Tb", 0.8076, 0.9732, 0.7566], ["Sr", 0.7123, 0.2134, 0.7005], ["O", 0.5818, 0.7061, 0.767], ["O", 0.5116, 0.0647, 0.821], ["O", 0.4449, 0.3036, 0.7449], ["O", 0.9531, 0.357, 0.6715], ["O", 0.5793, 0.7281, 0.6631], ["O", 0.3357, 0.6399, 0.6146], ["O", 0.586, 0.5178, 0.6117], ["O", 0.1994, 0.5349, 0.8878], ["Sr", 0.4284, 0.2434, 0.8169], ["O", 0.2274, 0.3497, 0.6654], ["Tb", 0.0401, 0.2259, 0.6937], ["O", 0.4953, 0.5022, 0.9614], ["O", 0.0591, 0.5685, 0.7876], ["O", 0.8682, 0.1347, 0.7238], ["Tb", 0.3872, 0.6936, 0.8676], ["Sr", 0.8242, 0.1644, 0.6331], ["Tb", 0.6319, 0.4701, 0.8684], ["Sr", 0.81, 0.819, 0.6394], ["O", 0.2379, 0.0418, 0.7862], ["Tb", 0.383, 0.1994, 0.7019], ["O", 0.833, 0.1331, 0.9624], ["O", 0.3707, 0.6547, 0.8181], ["O", 0.4705, 0.0771, 0.7155], ["O", 0.9993, 0.5127, 0.9638], ["Sr", 0.3245, 0.8416, 0.9325], ["Tb", 0.9297, 0.3421, 0.8741], ["Sr", 0.474, 0.4901, 0.6535], ["Sr", 0.2688, 0.8321, 0.8107], ["O", 0.4094, 0.9468, 0.6111], ["O", 0.1156, 0.7702, 0.7156], ["O", 0.7258, 0.1435, 0.866], ["O", 0.9176, 0.6888, 0.6687], ["O", 0.7985, 0.9483, 0.8214], ["O", 0.901, 0.3609, 0.9166], ["Tb", 0.0342, 0.9945, 0.8148], ["Tb", 0.9935, 0.579, 0.6936], ["O", 0.2638, 0.0479, 0.6638], ["O", 0.9981, 0.766, 0.8152], ["Sr", 0.4466, 0.3015, 0.9382], ["O", 0.8372, 0.6882, 0.9605], ["O", 0.603, 0.0504, 0.6579], ["O", 0.2199, 0.4137, 0.7669], ["Sr", 0.684, 0.1471, 0.9327], ["Tb", 0.996, 0.1374, 0.9352], ["Sr", 0.0525, 0.757, 0.8694], ["Tb", 0.8441, 0.5158, 0.9352], ["O", 0.996, 0.4937, 0.6143], ["O", 0.3424, 0.1894, 0.6112], ["O", 0.8567, 0.5113, 0.8615], ["O", 0.5494, 0.3203, 0.6708], ["Tb", 0.7399, 0.1139, 0.8179], ["O", 0.1529, 0.3326, 0.9588], ["Tb", 0.477, 0.1407, 0.6388], ["Tb", 0.1524, 0.4834, 0.6411], ["O", 0.1822, 0.8694, 0.9643], ["O", 0.1144, 0.3001, 0.6119], ["O", 0.999, 0.106, 0.7782], ["O", 0.1919, 0.0985, 0.9176], ["Tb", 0.0292, 0.874, 0.9374], ["Sr", 0.6674, 0.5598, 0.7456], ["O", 0.8994, 0.6976, 0.61], ["O", 0.0157, 0.9858, 0.6112], ["O", 0.665, 0.3309, 0.9597], ["Sr", 0.6333, 0.6962, 0.8163], ["O", 0.6822, 0.9052, 0.6108], ["Tb", 0.1367, 0.4932, 0.9349], ["O", 0.0248, 0.0212, 0.9667], ["Sr", 0.942, 0.3411, 0.7604], ["O", 0.7185, 0.1145, 0.7735], ["O", 0.5719, 0.6387, 0.8654], ["Sr", 0.0051, 0.8993, 0.701], ["O", 0.343, 0.8202, 0.7597], ["Sr", 0.0672, 0.7707, 0.7621], ["Tb", 0.1626, 0.1547, 0.6373], ["O", 0.8717, 0.8132, 0.7436], ["O", 0.6501, 0.4866, 0.9116], ["Sr", 0.6421, 0.6891, 0.9319], ["O", 0.9113, 0.3314, 0.8238], ["O", 0.0353, 0.9647, 0.86], ["O", 0.8545, 0.9122, 0.9192], ["O", 0.494, 0.0118, 0.9607], ["Sr", 0.1261, 0.8018, 0.6356], ["Sr", 0.3463, 0.8363, 0.7064], ["Sr", 0.8015, 0.9551, 0.8749], ["O", 0.8487, 0.4484, 0.7269], ["Sr", 0.7792, 0.4884, 0.6347], ["O", 0.0138, 0.2015, 0.8873], ["Sr", 0.4817, 0.0771, 0.7639], ["Tb", 0.2184, 0.212, 0.76], ["O", 0.9622, 0.0609, 0.6646], ["Tb", 0.8818, 0.5284, 0.8168], ["O", 0.5117, 0.8856, 0.8934], ["O", 0.1653, 0.1476, 0.7175], ["O", 0.2037, 0.6725, 0.6671], ["O", 0.0376, 0.6993, 0.916]]}, "definitions": "The barrier for holes is the channel's valence edge less the insulator's, and that for electrons is the insulator's conduction edge less the channel's. By our own rule, the glass's valence edge passes over one filled level for every 20 anions, which in oxides usually puts it 0.2 to 0.7 eV under the highest, and with nitrogen can put it further. Its conduction edge passes over up to as many empty levels that are spread over fewer than ten atoms.", "run_times": ["r²SCAN and HSE06 on the channel's crystal in our DFT code (4 atoms): 11 s on 16 vCPUs (Intel Xeon).", "melt, quench and vibrations of the glass with PET-MAD, 6 runs (99 atoms): 619 to 832 s each on 4 vCPUs (Intel Xeon).", "r²SCAN relaxation of the glass in our DFT code, 6 runs (99 atoms): 246 to 941 s each on 16 vCPUs (Intel Xeon).", "levels of the glass in our DFT code, once with HSE06 and twice with dielectric-dependent PBE0, 6 runs (99 atoms): 425 to 1,172 s each on 16 vCPUs (Intel Xeon).", "melt and quench of the insulator on the channel with PET-MAD, 10 runs (276 atoms): 856 to 1,496 s each on 16 vCPUs (AMD EPYC, Intel Xeon).", "r²SCAN relaxation of the stack in our DFT code, 10 runs (366 atoms): 678 to 2,124 s each on 16 vCPUs (Intel Xeon)."]}